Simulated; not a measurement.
{"material": "HfW₂ on AlGaSb₂(110)", "family": "metallic compounds on III–V and II–VI semiconductors", "design": {"semiconductor": "AlGaSb2", "face": "(110)", "contact": "HfW2"}, "name": "HfW₂ on AlGaSb₂(110)", "semiconductor": "AlGaSb2", "semiconductor_face": "(110)", "contact": "HfW2", "contact_structure": "relaxed from COD 1538989", "contact_space_group": "Fd-3m", "spin": "none, so any magnetic order is left out", "terminating_element": null, "segregated_element": null, "method": "Periodic cells of alternating semiconductor and contact, each with two interfaces and its own orientation of the contact, which takes the strain. The learned potential PET-MAD chose each cell's endings and arrangement. Our DFT code then relaxed all but the semiconductor's middle in r²SCAN (PAW, 480 eV). A barrier joins r²SCAN's Fermi level to the bulk's HSE06 band edges through the electrostatic potential in that middle, with spin–orbit coupling in the valence edge. It and the interface energy are means of the cell's two interfaces. The interface energy is against the bulk semiconductor and the strained contact, whose strain energy is the learned potential's, at the chemical potentials given, which are in the middle of any range that is left free, and against the pure element for any added atoms. That with no reservoir has each cell at the potentials that favour it least, of those that the two crystals allow with the difference between the two mixed elements held as given. A relaxation has settled once its forces are under 0.12 eV/Å and the next step promises under 0.03 eV, or once they are under 0.35 eV/Å and two steps have gained under 0.03 eV.", "check_against_measurements": {"summary": "This method failed its comparison with measurements on such contacts. Against 47 published barriers of cleanly laid contacts on III–V crystals, nearly all pure metals and two on an antimony-covered face, it was 0.30 eV off (root mean square), and 0.19 eV too low on average. The difference between two contacts on one crystal was 0.22 eV off, which is worse than the 0.17 eV of predicting none, though the difference between two semiconductors under one metal did beat that. These compounds, the ordered alloys and interface energies are unchecked. So these values are this method's, and aren't known to be a real contact's.", "properties": {}}, "notes": ["with one cell, the barrier is that of the arrangement found, and another search could give a different one", "every interface is clean and at 0 K; the search lets the outer 3 to 4 Å of each crystal mix, which for a reactive metal can take up most or all of the contact, as that may be only 11 Å thick", "the search is short and can miss the lowest arrangement, and the barriers have no image lowering or band bending", "the k-mesh is shifted to leave out the zone's centre, so states at a band's very edge aren't sampled; a negative barrier means that the Fermi level lies in the band, and its size is rough", "VASP supplied the band edges' small steps from the k-mesh to the true extrema, and the spin–orbit shift", "the two mixed elements' chemical potentials differ as the energies of formation of AlSb and GaSb do, or as nearly as the contact allows", "AlGaSb₂ is an ordered crystal, which stands for the alloy with equal parts", "a parent compound's calculated gap is 0.2 to 0.4 eV too narrow, so this crystal's is probably narrower than the real alloy's"], "electron_barrier_eV": 0.36, "hole_barrier_eV": 0.49, "hse06_band_gap_eV": 0.85, "interface_energy_J_per_m2": 0.79, "interface_energy_with_no_reservoir_J_per_m2": 0.91, "values_are": "means over the cells", "cells_without_a_result": 0, "barrier_standard_error_eV": 0.15, "barrier_standard_error_is": "from the difference between a cell's two interfaces", "chemical_potentials_against_the_elements_eV": {"Al": -0.3, "Ga": -0.23, "Sb": -0.23, "Hf": -0.25, "W": -0.12}, "cells": [{"contact_face": "(110)", "contact_strains_percent": [-0.5, -0.7], "area_angstrom2": 80.4, "formula": "Al21Ga20Hf25Sb39W44", "electron_barrier_eV": 0.36, "hole_barrier_eV": 0.49, "interface_energy_J_per_m2": 0.79, "rough_electron_barriers_at_the_semiconductors_upper_and_lower_faces_from_the_field_in_its_middle_eV": [0.21, 0.5], "k_mesh": [4, 4, 1], "largest_force_eV_per_angstrom": 0.087, "relaxation_settled": true, "thickest_mixed_layer_angstrom": 1.2, "contact_atoms": 69, "contact_atoms_over_3.6_angstrom_from_the_semiconductors": 44, "structure_from_the_learned_potential": {"lattice_angstrom": [[4.358, 6.152, 0.0], [-8.716, 6.152, 0.0], [4.383, -1.762, 43.901]], "species": ["Hf", "Hf", "W", "Hf", "W", "W", "W", "Hf", "W", "W", "W", "W", "Hf", "Hf", "Hf", "Hf", "W", "W", "W", "W", "Al", "Al", "Sb", "Sb", "Al", "Ga", "Sb", "Sb", "Ga", "Sb", "Ga", "Sb", "Ga", "Al", "Sb", "Al", "Sb", "Al", "Sb", "Sb", "Sb", "Ga", "Ga", "Sb", "Ga", "Sb", "Al", "Sb", "Al", "Sb", "Al", "Ga", "Sb", "Ga", "Sb", "Ga", "Sb", "Sb", "Al", "Sb", "Al", "Sb", "Al", "Ga", "Sb", "Ga", "Sb", "Ga", "Sb", "Sb", "Al", "Sb", "Al", "Sb", "Al", "Ga", "Sb", "Ga", "Sb", "Ga", "Sb", "Sb", "Al", "Sb", "Sb", "Al", "Al", "Ga", "Ga", "Sb", "Ga", "Sb", "Sb", "Hf", "Sb", "Sb", "Ga", "Sb", "Al", "Al", "Al", "W", "W", "W", "W", "Hf", "Hf", "Hf", "Hf", "W", "W", "W", "W", "Hf", "W", "W", "Hf", "Hf", "W", "W", "Hf", "W", "W", "W", "W", "W", "W", "Hf", "Hf", "Hf", "Hf", "W", "W", "W", "W", "W", "W", "W", "W", "Hf", "Hf", "Hf", "Hf", "W", "W", "W", "W", "W", "W"], "cartesian_positions_angstrom": [[-1.097, 8.12, -18.914], [-4.351, 8.145, -18.912], [-4.903, 5.058, -18.921], [3.266, 5.055, -18.903], [-7.086, 6.608, -18.911], [-2.718, 3.511, -18.886], [-0.541, 1.989, -18.88], [0.011, 5.065, -18.869], [-2.71, 10.458, -17.606], [-2.723, 5.809, -17.579], [1.632, 7.372, -17.501], [1.617, 2.751, -17.501], [-4.379, 3.463, -16.373], [-5.452, 6.647, -16.367], [-0.035, 0.449, -16.346], [-1.078, 3.546, -16.276], [-2.769, 8.106, -16.26], [-4.889, 9.661, -16.238], [1.689, 5.099, -16.138], [-0.578, 6.591, -16.11], [1.598, 2.613, -14.81], [1.677, 7.615, -14.798], [-2.547, 10.614, -14.791], [-3.1, 5.608, -14.746], [-1.075, 8.267, -14.05], [3.265, 4.932, -13.985], [0.027, 4.838, -13.856], [-6.638, 7.62, -12.277], [-4.249, 6.285, -12.177], [-2.21, 1.626, -12.033], [4.2, 6.065, -11.996], [-2.068, 7.733, -11.697], [0.094, 6.205, -11.543], [-6.502, 9.096, -9.943], [-4.349, 4.752, -9.915], [-2.234, 3.152, -9.851], [-4.405, 10.759, -9.794], [-2.144, 9.387, -9.675], [0.054, 4.472, -9.625], [-2.191, 1.574, -7.671], [-6.535, 7.678, -7.666], [-4.344, 6.176, -7.638], [4.334, 6.162, -7.629], [-2.15, 7.702, -7.61], [0.029, 6.165, -7.58], [-4.358, 4.62, -5.448], [-2.179, 9.228, -5.448], [-4.358, 10.772, -5.448], [2.179, 3.076, -5.448], [0.0, 4.62, -5.448], [-2.179, 3.076, -5.448], [-4.358, 6.152, -3.269], [-2.179, 7.684, -3.269], [4.358, 6.152, -3.269], [-6.537, 7.684, -3.269], [0.0, 6.152, -3.269], [2.179, 7.684, -3.269], [-4.358, 4.62, -1.09], [-2.179, 9.228, -1.09], [-4.358, 10.772, -1.09], [2.179, 3.076, -1.09], [0.0, 4.62, -1.09], [-2.179, 3.076, -1.09], [-4.358, 6.152, 1.09], [-2.179, 7.684, 1.09], [4.358, 6.152, 1.09], [-6.537, 7.684, 1.09], [0.0, 6.152, 1.09], [2.179, 7.684, 1.09], [-4.358, 4.62, 3.269], [-2.179, 9.228, 3.269], [-4.358, 10.772, 3.269], [2.179, 3.076, 3.269], [0.0, 4.62, 3.269], [-2.179, 3.076, 3.269], [-4.358, 6.152, 5.448], [-2.179, 7.684, 5.448], [4.358, 6.152, 5.448], [-6.537, 7.684, 5.448], [0.0, 6.152, 5.448], [2.179, 7.684, 5.448], [-4.369, 4.484, 7.502], [2.202, 3.132, 7.568], [-0.011, 4.6, 7.61], [-4.332, 10.768, 7.624], [-2.168, 3.021, 7.68], [-2.215, 9.164, 7.685], [-4.279, 6.06, 9.567], [-0.072, 6.255, 9.671], [-6.413, 7.684, 9.671], [-4.351, 12.077, 9.931], [-2.255, 7.714, 9.96], [-2.28, 1.655, 10.006], [0.172, 1.789, 11.733], [-4.346, 4.602, 11.814], [-0.624, 4.713, 11.821], [-5.436, 8.328, 12.07], [-7.422, 5.366, 12.757], [-2.715, 7.469, 12.76], [-2.704, 2.285, 12.834], [1.859, 4.224, 12.994], [-2.631, 4.87, 14.052], [-4.89, 6.37, 14.104], [-7.073, 7.882, 14.232], [-0.49, 3.25, 14.232], [-1.027, 9.469, 14.251], [0.041, 6.346, 14.306], [-4.369, 9.414, 14.331], [3.291, 6.433, 14.39], [-2.686, 7.137, 15.444], [-2.709, 2.553, 15.513], [-7.029, 5.578, 15.574], [1.666, 4.07, 15.607], [-4.314, 4.842, 16.849], [-0.518, 7.912, 16.856], [-2.689, 9.432, 16.87], [-1.064, 4.827, 16.87], [-5.425, 7.893, 16.893], [-4.868, 10.984, 16.919], [1.659, 6.385, 16.914], [0.029, 1.759, 16.94], [-7.045, 5.597, 18.267], [-2.698, 2.538, 18.238], [-2.696, 7.136, 18.209], [1.662, 4.06, 18.283], [-4.865, 6.371, 19.586], [-0.521, 3.295, 19.597], [-1.061, 9.446, 19.583], [3.298, 6.373, 19.613], [0.021, 6.376, 19.59], [-4.325, 9.439, 19.604], [-7.049, 7.903, 19.611], [-2.694, 4.839, 19.572], [1.663, 4.063, 20.952], [-2.697, 7.142, 20.936], [-7.051, 5.597, 20.955], [-2.7, 2.53, 20.937], [-4.869, 10.983, 22.308], [-0.525, 7.907, 22.287], [-5.416, 7.907, 22.305], [-1.064, 4.84, 22.284], [-4.334, 4.838, 22.292], [0.029, 1.752, 22.295], [1.662, 6.369, 22.289], [-2.696, 9.445, 22.308], [-2.7, 2.529, 23.606], [-7.056, 5.599, 23.663], [1.664, 4.062, 23.634], [-2.699, 7.146, 23.65]]}, "structure_relaxed_in_r2scan": {"lattice_angstrom": [[4.358, 6.152, 0.0], [-8.716, 6.152, 0.0], [4.385, -1.756, 43.882]], "species": ["Hf", "Hf", "W", "Hf", "W", "W", "W", "Hf", "W", "W", "W", "W", "Hf", "Hf", "Hf", "Hf", "W", "W", "W", "W", "Al", "Al", "Sb", "Sb", "Al", "Ga", "Sb", "Sb", "Ga", "Sb", "Ga", "Sb", "Ga", "Al", "Sb", "Al", "Sb", "Al", "Sb", "Sb", "Sb", "Ga", "Ga", "Sb", "Ga", "Sb", "Al", "Sb", "Al", "Sb", "Al", "Ga", "Sb", "Ga", "Sb", "Ga", "Sb", "Sb", "Al", "Sb", "Al", "Sb", "Al", "Ga", "Sb", "Ga", "Sb", "Ga", "Sb", "Sb", "Al", "Sb", "Al", "Sb", "Al", "Ga", "Sb", "Ga", "Sb", "Ga", "Sb", "Sb", "Al", "Sb", "Sb", "Al", "Al", "Ga", "Ga", "Sb", "Ga", "Sb", "Sb", "Hf", "Sb", "Sb", "Ga", "Sb", "Al", "Al", "Al", "W", "W", "W", "W", "Hf", "Hf", "Hf", "Hf", "W", "W", "W", "W", "Hf", "W", "W", "Hf", "Hf", "W", "W", "Hf", "W", "W", "W", "W", "W", "W", "Hf", "Hf", "Hf", "Hf", "W", "W", "W", "W", "W", "W", "W", "W", "Hf", "Hf", "Hf", "Hf", "W", "W", "W", "W", "W", "W"], "cartesian_positions_angstrom": [[-1.105, 8.109, -18.893], [-4.355, 8.14, -18.901], [-4.907, 5.051, -18.918], [3.261, 5.055, -18.884], [-7.095, 6.6, -18.908], [-2.715, 3.514, -18.882], [-0.546, 1.995, -18.873], [0.022, 5.075, -18.842], [-2.722, 10.445, -17.582], [-2.707, 5.815, -17.561], [1.624, 7.362, -17.497], [1.627, 2.754, -17.496], [-4.373, 3.442, -16.391], [-5.47, 6.631, -16.375], [-0.029, 0.462, -16.329], [-1.044, 3.544, -16.266], [-2.785, 8.083, -16.247], [-4.898, 9.655, -16.241], [1.714, 5.109, -16.143], [-0.578, 6.601, -16.091], [1.605, 2.615, -14.795], [1.744, 7.597, -14.798], [-2.539, 10.612, -14.77], [-3.203, 5.518, -14.714], [-1.124, 8.236, -14.075], [3.281, 4.891, -14.004], [0.025, 4.868, -13.874], [-6.669, 7.638, -12.267], [-4.251, 6.331, -12.172], [-2.194, 1.633, -12.045], [4.198, 6.038, -12.014], [-2.041, 7.743, -11.697], [0.118, 6.212, -11.533], [-6.51, 9.081, -9.923], [-4.344, 4.783, -9.907], [-2.251, 3.142, -9.844], [-4.418, 10.757, -9.788], [-2.141, 9.406, -9.681], [0.044, 4.472, -9.63], [-2.196, 1.563, -7.661], [-6.542, 7.661, -7.648], [-4.339, 6.181, -7.633], [4.326, 6.152, -7.63], [-2.151, 7.712, -7.614], [0.018, 6.159, -7.584], [-4.358, 4.62, -5.448], [-2.179, 9.228, -5.448], [-4.358, 10.772, -5.448], [2.179, 3.076, -5.448], [0.0, 4.62, -5.448], [-2.179, 3.076, -5.448], [-4.358, 6.152, -3.269], [-2.179, 7.684, -3.269], [4.358, 6.152, -3.269], [-6.537, 7.684, -3.269], [0.0, 6.152, -3.269], [2.179, 7.684, -3.269], [-4.358, 4.62, -1.09], [-2.179, 9.228, -1.09], [-4.358, 10.772, -1.09], [2.179, 3.076, -1.09], [0.0, 4.62, -1.09], [-2.179, 3.076, -1.09], [-4.358, 6.152, 1.09], [-2.179, 7.684, 1.09], [4.358, 6.152, 1.09], [-6.537, 7.684, 1.09], [0.0, 6.152, 1.09], [2.179, 7.684, 1.09], [-4.358, 4.62, 3.269], [-2.179, 9.228, 3.269], [-4.358, 10.772, 3.269], [2.179, 3.076, 3.269], [0.0, 4.62, 3.269], [-2.179, 3.076, 3.269], [-4.358, 6.152, 5.448], [-2.179, 7.684, 5.448], [4.358, 6.152, 5.448], [-6.537, 7.684, 5.448], [0.0, 6.152, 5.448], [2.179, 7.684, 5.448], [-4.344, 4.467, 7.486], [2.217, 3.14, 7.588], [0.004, 4.624, 7.623], [-4.319, 10.795, 7.627], [-2.135, 3.012, 7.676], [-2.212, 9.17, 7.687], [-4.25, 6.018, 9.552], [-0.08, 6.307, 9.67], [-6.37, 7.641, 9.65], [-4.332, 12.172, 9.876], [-2.28, 7.729, 9.97], [-2.264, 1.658, 10.015], [0.173, 1.828, 11.764], [-4.322, 4.633, 11.85], [-0.554, 4.701, 11.792], [-5.493, 8.22, 12.09], [-7.609, 5.332, 12.73], [-2.677, 7.451, 12.759], [-2.736, 2.272, 12.811], [1.872, 4.214, 12.968], [-2.602, 4.874, 14.061], [-4.897, 6.373, 14.101], [-7.095, 7.888, 14.229], [-0.524, 3.235, 14.209], [-1.027, 9.485, 14.234], [0.029, 6.355, 14.298], [-4.395, 9.403, 14.361], [3.257, 6.429, 14.408], [-2.705, 7.13, 15.445], [-2.73, 2.569, 15.498], [-7.032, 5.572, 15.55], [1.661, 4.084, 15.581], [-4.31, 4.864, 16.821], [-0.529, 7.92, 16.852], [-2.701, 9.439, 16.867], [-1.07, 4.832, 16.861], [-5.441, 7.885, 16.88], [-4.88, 10.991, 16.925], [1.647, 6.391, 16.916], [0.015, 1.766, 16.924], [-7.051, 5.604, 18.251], [-2.712, 2.54, 18.236], [-2.702, 7.147, 18.212], [1.653, 4.066, 18.27], [-4.875, 6.379, 19.578], [-0.526, 3.302, 19.589], [-1.068, 9.457, 19.57], [3.291, 6.38, 19.601], [0.013, 6.378, 19.574], [-4.333, 9.445, 19.594], [-7.059, 7.909, 19.597], [-2.702, 4.846, 19.57], [1.656, 4.068, 20.946], [-2.702, 7.147, 20.93], [-7.055, 5.605, 20.944], [-2.707, 2.54, 20.927], [-4.875, 10.988, 22.297], [-0.528, 7.915, 22.281], [-5.418, 7.918, 22.302], [-1.07, 4.842, 22.277], [-4.34, 4.846, 22.287], [0.027, 1.756, 22.291], [1.658, 6.376, 22.286], [-2.702, 9.453, 22.292], [-2.706, 2.534, 23.601], [-7.054, 5.606, 23.646], [1.659, 4.071, 23.632], [-2.696, 7.15, 23.64]]}}], "notes_on_the_results": {"notes": ["the search could add or remove atoms at the chemical potentials given, as if from a reservoir, and the interface energy includes what that gained; had the two crystals been their only source, with pure elements left over or the alloy's proportions shifted, the same cells would give 0.91 J/m², or less if those elements reacted in turn"]}, "run_times": ["structure search with the learned potential PET-MAD (149 atoms): 1,049 s on 16 vCPUs (AMD EPYC).", "r²SCAN relaxation in our DFT code (149 atoms): 319 s on 16 vCPUs (AMD EPYC).", "r²SCAN single point in our DFT code (149 atoms): 906 s on 60 vCPUs (AMD EPYC)."]}